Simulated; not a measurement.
{"formula": "Na3HoCl6", "space_group": "P2_1/c", "property": "electronic permittivity and Born charges", "method": {"name": "HSE06 perturbation theory, with the ions held, on the structure from r²SCAN+rVV10", "program": "our DFT code", "known_error": "In our tests of HSE06 on 19 crystals without moments, the electronic permittivity was typically 2% from the measured one, and at worst 35% too low, but no tested crystal had 4f in the core."}, "notes": ["The indices and the reflectance, at normal incidence, hold well below the gap and above the vibrations, and the polarisability is by Clausius and Mossotti's relation. A single permittivity is a mean over directions, and the single index and the reflectance follow from the mean electronic permittivity. The principal indices are listed lowest first, and the birefringence is their spread.", "Tensors have x along a and y in the plane of a and b, and a Born tensor is that of the atom at its site's listed position, with a row for each direction of the field. An element's sites are numbered in the structure's order.", "The structure's stability wasn't tested in HSE06.", "The remaining notes are on the crystal's structure and ground state.", "Ho is calculated as trivalent, with its 4f electrons held in the core, so their moment and levels are left out. Its PAW file is pslibrary's, regenerated with an added f projector that was set by agreement with VASP.", "The gap in r²SCAN+rVV10 is usually too narrow, but the 4f levels that are left out, above all Pr's and Tb's, can really lie inside a wide gap, and make the real one narrower still."], "caution": "Some of these results are doubtful; see the notes after them.", "structure": {"cell": {"a": 6.688, "b": 7.215, "c": 11.913, "beta": 122.94}, "sites": [["Na", "2a", 0, 0, 0], ["Na", "4e", 0.2079, 0.0884, 0.7422], ["Ho", "2d", 0.5, 0, 0.5], ["Cl", "4e", 0.1129, 0.1799, 0.4316], ["Cl", "4e", 0.2529, 0.8074, 0.921], ["Cl", "4e", 0.4052, 0.0614, 0.2583]], "relaxed_in": "r²SCAN+rVV10", "starting_structure": "a measured one from the Crystallography Open Database"}, "values": {"electronic_permittivity": 2.65, "refractive_index": 1.63, "principal_refractive_indices": [1.626, 1.626, 1.634], "birefringence": 0.008, "reflectance_below_the_gap": 0.057, "electronic_polarisability_Å3_per_formula_unit": 20.4, "electronic_permittivity_tensor": [[2.65, 0, 0.01], [0, 2.64, 0], [0.01, 0, 2.66]], "born_charges_e": [{"site": "Na1", "mean": 1.18, "tensor": [[1.15, 0.08, -0.09], [-0.07, 1.21, 0.02], [0.09, 0.06, 1.17]]}, {"site": "Na2", "mean": 1.17, "tensor": [[1.16, 0.01, 0.05], [0.04, 1.2, 0.02], [-0.01, 0.09, 1.16]]}, {"site": "Ho", "mean": 3.45, "tensor": [[3.47, 0.09, 0.1], [-0.01, 3.44, -0.06], [0.04, 0.04, 3.43]]}, {"site": "Cl1", "mean": -1.16, "tensor": [[-1.43, 0.37, -0.15], [0.39, -1.13, 0.11], [-0.15, 0.07, -0.9]]}, {"site": "Cl2", "mean": -1.18, "tensor": [[-1.05, 0.37, -0.16], [0.37, -1.56, 0.29], [-0.16, 0.29, -0.92]]}, {"site": "Cl3", "mean": -1.15, "tensor": [[-0.99, 0.03, 0.25], [0.06, -0.83, 0.17], [0.26, 0.14, -1.63]]}]}, "ground_state": {"method": "r²SCAN+rVV10", "program": "our DFT code", "energy_above_hull_meV_per_atom": 4, "magnetic_order_without_4f_moments": "none"}, "notes_on_the_results": {"notes": ["The field's k-mesh was a little too coarse. So HSE06's response is corrected by two thirds of the change that r²SCAN shows from that mesh to a converged one, since HSE06's electronic permittivity changed by about that share in our tests. Uncorrected, the mean electronic permittivity is 2.64.", "The remaining notes are on the crystal's structure and ground state.", "Its volume ends 5% smaller than in the measured structure from which it began, which is beyond the usual error."]}, "run_times": {"this_property": ["Our DFT code, HSE06 single point (20 atoms, 6 k-points): 68 s on 16 vCPUs (AMD EPYC).", "Our DFT code, HSE06 DFPT permittivity and Born charges with their ground state (20 atoms, 6 k-points): 12 min on 16 vCPUs (AMD EPYC).", "Our DFT code, r²SCAN DFPT permittivity and Born charges with their ground state, 2 runs (20 atoms): 36 s (6 k-points) and 3.6 min (24 k-points, 96-point k-mesh for the field's response in a reduced basis) on 16 vCPUs (AMD EPYC).", "Together these used 4.7 vCPU-hours."]}}